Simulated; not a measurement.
{"subject": "InAs with P on 1.56% of the As sites (2.8×10²⁰ cm⁻³)", "series": ["Dopants on 1.56% of the As sites of InAs (2.8×10²⁰ cm⁻³)", "P on As in InAs"], "host": {"name": "InAs", "space_group": "F-43m", "conventional_vectors_ang": {"a": [6.082, 0.0, 0.0], "b": [0.0, 6.082, 0.0], "c": [0.0, 0.0, 6.082]}, "about": "Its lattice was relaxed beforehand in our DFT code, with r²SCAN+rVV10.", "conduction_edge_at": "Γ", "valence_edge_at": "Γ"}, "cell": {"about": "One neutral dopant in a periodic cell with the undoped lattice, so the dopants form an ordered array, all of them substitutional, with no pairs, clusters or compensating defects. It doesn't show whether so much can be dissolved, or how much of it would be active in a real sample. In particular, one neutral dopant can't form a negative DX centre by taking another's electron.", "formula": "In64As63P", "nearest_dopants_apart_ang": 17.2, "vectors_ang": [[0.0, 12.165, 12.165], [12.165, 0.0, 12.165], [12.165, 12.165, 0.0]]}, "structure": {"method": "r²SCAN in VASP 6.6.1 (our patched build), on a k-mesh of 3×3×3, through Γ, with our own optimiser. PBEsol first relaxed 6 starts with no symmetry in a cell of 64 atoms: the dopant on its site, with its neighbours moved out or in, with a bond broken in either of two ways, and shaken. r²SCAN then relaxed the lowest few there, each with the symmetry that it nearly had, and the best once more with no symmetry and a bond stretched. The lowest, and up to three others that might be lower at this concentration, were then relaxed in this cell. A form with less symmetry is taken only if it's lower by about 0.03 eV. In r²SCAN, a dopant whose valence differs from the replaced atom's began with a moment, and unless one is given lost it, or was lower without it. A hybrid's own relaxation, which wasn't run, might trap a carrier that this leaves free.", "site": "As site, beside 4 In", "point_group": "-43m", "keeps_the_site's_symmetry": true, "dopant's_move_ang": 0.0, "bonds_ang": ["In 2.571", "In 2.571", "In 2.571", "In 2.571"], "the_replaced_atom's_bonds_ang": ["In 2.634", "In 2.634", "In 2.634", "In 2.634"], "atoms_near_the_dopant_ang": ["P 0.000 0.000 0.000", "In -1.484 1.484 1.484", "In 1.484 -1.484 1.484", "In -1.484 -1.484 -1.484", "In 1.484 1.484 -1.484"]}, "lattice_strain": {"method": "r²SCAN in VASP 6.6.1 (our patched build): the doped cell's stress, less the undoped cell's and corrected for the plane waves' cutoff and the forces left on its atoms, over the host's stiffness. This is the strain that would free the cell, to first order, averaged over the dopant's orientations. It includes the free carriers' own effect. The bands below are at the undoped lattice, and the gap's further change is the undoped host's under this strain, in r²SCAN.", "known_error": "Against measured lattices, for 17 dopants in Si, Ge, diamond, GaAs, GaSb and two oxides, the median error in the strain over the dopants' density was 0.25 Å³, or 9%, with every sign right, which passed our check. In those oxides, Nb's in SrTiO₃ was 1% too large, and Sn's in In₂O₃ 37% too small. It has no layered host.", "mean_linear_strain_percent": -0.052, "linear_strain_over_the_dopants'_density_ang3": -1.88, "gap's_further_change_eV": 0.009}, "bands": {"method": "Each method is a self-consistent run in VASP 6.6.1 (our patched build) on the structure above, with a Gaussian smearing of 0.08 eV and no spin–orbit coupling. Our own script unfolds its orbitals by projecting them on the host's Bloch states. A doped cell's band edge is where most of the weight of the host's edge state has gone, so the dopant's own states may lie in the gap beyond it. Where the dopant splits degenerate states, an edge or valley is the mean of those that fold onto one k-point of the cell. Changes are from the same cell with no dopant, and an edge's own shift is against the mean potential at the cores of the host's atoms beyond the dopant's neighbours. A share on an atom is that of the weight within all the atoms' spheres. Carriers count as free where over half of their orbital (or 35%, if that gives a whole number of them) lies on the host's few states nearest the edge, or nearly all on its nearest dozen, and the edge itself holds some. Two filled orbitals that share one such state evenly count as one. The plane waves reach 330 eV, with the PAW files As_GW, In_d_GW and P_GW. The array folds host states near the conduction edge onto each other, and the dopant's self-consistent potential mixes them. The scattering potential is the root-mean-square matrix element between those that first become nearly level, about 1.25 eV from the edge and 0.45 Å⁻¹ apart, times the cell's volume. Where a second band is nearly level at the same wavevector, the mean includes the element with it too, which may be zero by symmetry. In the Born approximation the rate of scattering between them goes as its square. It isn't a mobility, and says nothing of scattering between other states. It's left out where the dopant mixes them strongly with further levels.", "known_error": "For 11 isovalent dopants in tetrahedral hosts and In₂O₃, HSE06's change of gap, with the lattice free, always had the measured sign, and a median error of 0.02 eV, or 18% (15 to 34% in the meta-GGAs). It missed our check on the differences between one host's dopants. In our tests on F in ZnO and Al in Si, a cutoff of 620 eV with finer grids moved the meta-GGAs' change of gap, Fermi level and mass by at most 1%. For Al in 54 atoms of Si, a finer k-mesh moved HSE06's by 3%, 1% and under 1%. The array's shape matters. For 147 dopants in two shapes of cell, scaled to one concentration, r²SCAN's change of gap differed by a median of 0.012 eV (28% of it), and for one in ten by over 0.04 eV, or more than its own size. ", "r²SCAN, a meta-GGA": {"k_mesh": "3×3×3, through Γ", "spin": "It was run without spin.", "outcome": "It gives no free carriers.", "gap_change_eV": 0.005, "conduction_edge": {"shift_eV": -0.001, "weight_kept_percent": 100, "on_the_dopant_percent": 0.7}, "valence_edge": {"shift_eV": -0.005, "weight_kept_percent": 100, "on_the_dopant_percent": 0.9}, "conduction_band_at_the_level_that_one_electron_for_each_dopant_would_reach": {"slope_over_the_undoped_band's": 1.0, "at_each_pair_of_k_points": [1.0, 1.0, 1.0, 1.0], "with_only_the_seven_nearest_put_down_to_the_array": 1.0, "with_the_array's_own_slowing": 1.0, "weight_kept_percent": 100, "on_the_dopant_percent": 0.8, "mostly_in_its_shell": "s", "on_the_replaced_atom_when_undoped_percent": 0.6}, "scattering_potential_for_electrons_eV_ang3": 15.0}, "TASK, a meta-GGA made for band gaps": {"k_mesh": "3×3×3, through Γ", "spin": "It was run without spin.", "outcome": "It gives no free carriers.", "gap_change_eV": 0.007, "conduction_edge": {"shift_eV": 0.001, "weight_kept_percent": 100, "on_the_dopant_percent": 0.8}, "valence_edge": {"shift_eV": -0.006, "weight_kept_percent": 100, "on_the_dopant_percent": 0.9}, "conduction_band_at_the_level_that_one_electron_for_each_dopant_would_reach": {"slope_over_the_undoped_band's": 1.0, "at_each_pair_of_k_points": [1.0, 1.0, 1.0, 1.0], "with_only_the_seven_nearest_put_down_to_the_array": 1.0, "with_the_array's_own_slowing": 1.0, "weight_kept_percent": 100, "on_the_dopant_percent": 0.9, "mostly_in_its_shell": "s", "on_the_replaced_atom_when_undoped_percent": 0.7}, "scattering_potential_for_electrons_eV_ang3": 17.0}, "LAK, a meta-GGA made for gaps and bonding": {"k_mesh": "3×3×3, through Γ", "spin": "It was run without spin.", "outcome": "It gives no free carriers.", "gap_change_eV": 0.004, "conduction_edge": {"shift_eV": -0.001, "weight_kept_percent": 100, "on_the_dopant_percent": 0.8}, "valence_edge": {"shift_eV": -0.006, "weight_kept_percent": 100, "on_the_dopant_percent": 0.9}, "gap_between_the_cell's_filled_and_empty_bands_at_the_k_points_run_eV": 0.593, "conduction_band_at_the_level_that_one_electron_for_each_dopant_would_reach": {"slope_over_the_undoped_band's": 1.0, "at_each_pair_of_k_points": [1.0, 1.0, 1.0, 1.0], "with_only_the_seven_nearest_put_down_to_the_array": 1.0, "with_the_array's_own_slowing": 1.0, "weight_kept_percent": 100, "on_the_dopant_percent": 0.8, "mostly_in_its_shell": "s", "on_the_replaced_atom_when_undoped_percent": 0.6}, "scattering_potential_for_electrons_eV_ang3": 15.0}, "no_result": {"HSE06": "It wasn't run in this cell."}}, "run_times": ["PBEsol relaxation of a doped cell in VASP, 6 runs (64 atoms): 285 to 899 s each on 8 vCPUs (AMD EPYC).", "r²SCAN relaxation of a doped cell in VASP (64 atoms): 785 s on 16 vCPUs (AMD EPYC).", "r²SCAN relaxation of a doped cell in VASP, 2 runs (64 to 128 atoms): 1,490 to 2,147 s each on 32 vCPUs (AMD EPYC).", "r²SCAN bands of the doped cell in VASP (128 atoms): 3,482 s on 32 vCPUs (AMD EPYC).", "r²SCAN bands of the undoped cell in VASP (128 atoms): 3,696 s on 32 vCPUs (AMD EPYC).", "TASK bands of the doped cell in VASP (128 atoms): 3,489 s on 32 vCPUs (Intel Xeon).", "TASK bands of the undoped cell in VASP (128 atoms): 4,519 s on 32 vCPUs (AMD EPYC).", "LAK bands of the doped cell in VASP (128 atoms): 2,242 s on 32 vCPUs (AMD EPYC).", "LAK bands of the undoped cell in VASP (128 atoms): 5,405 s on 32 vCPUs (AMD EPYC).", "r²SCAN stress of the doped cell in VASP (128 atoms): 3,605 s on 32 vCPUs (AMD EPYC).", "r²SCAN stress of the undoped cell in VASP (128 atoms): 3,291 s on 32 vCPUs (AMD EPYC)."]}